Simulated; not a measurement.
{"formula": "Mn3Ni5", "space_group": "Cmmm", "property": "magnetocrystalline anisotropy and orbital moments", "method": {"name": "r²SCAN with spin–orbit coupling, in the projected form, by second variation, summed by tetrahedra", "program": "dft", "known_error": "On 20 ferromagnetic metals in our tests, given their measured structures and orders, it had the measured easy direction for 16 and the anisotropy constant within a factor of two for 10, but another order can reverse its sign. r²SCAN has no unique form for spins that can tilt. On 60 random magnets with small cells, in the DFT code but with smearing, older PAW data and coarser k-meshes, the spin–orbit part in its multicollinear form, which we trust less, differed from the projected form's by a median of 21%, and had the other sign for 6. In the projected form, second variation came within 10% of self-consistent runs for 56 of the 58 of those that had both."}, "notes": ["The anisotropy field is 2K/M, the magnetic hardness is √(K/μ₀M²), and the bound on the energy product is for a coercivity as large as that field.", "The anisotropy is for 0 K, and includes the dipolar energy. We haven't tested the orbital moments against measurements.", "The remaining notes are on the crystal's structure and ground state.", "r²SCAN can give a metal moments that are too large, or that the real one lacks, and can choose the wrong order.", "r²SCAN's large moments on Mn made several metals' volumes over 5% too large in our tests."], "values": {"anisotropy_constant_MJ_per_m3": 0.15, "anisotropy_energy_meV_per_magnetic_atom": 0.022, "easy_axis": "b", "hard_axis": "a", "direction_is_clear_of_the_k_point_error": true, "anisotropy_field_T": 0.5, "magnetic_hardness_parameter": 0.58, "bound_on_the_energy_product_kJ_per_m3": 113, "spin_magnetisation_T": 0.75, "orbital_moments_μB": {"spins along b": {"Mn1": 0.016, "Mn2": 0.013, "Ni1": 0.05, "Ni2": 0.025, "Ni3": 0.027}, "spins along c": {"Mn1": 0.014, "Mn2": 0.014, "Ni1": 0.045, "Ni2": 0.028, "Ni3": 0.023}}}, "structure": {"cell": {"a": 7.121, "b": 7.219, "c": 3.577}, "sites": [["Mn", "2a", 0, 0, 0], ["Mn", "4j", 0, 0.2573, 0.5], ["Ni", "2b", 0.5, 0, 0], ["Ni", "4e", 0.25, 0.25, 0], ["Ni", "4h", 0.2513, 0, 0.5]], "relaxed_in": "r²SCAN", "starting_structure": "a calculated one from the Alexandria database"}, "ground_state": {"method": "r²SCAN", "program": "dft", "energy_above_hull_meV_per_atom": 29, "magnetic_order": "ferrimagnetic"}, "notes_on_the_results": {"notes": ["In the calculated order, spins are parallel out to 2.50 Å, and opposed in all of the Mn1–Mn2 pairs at 2.58 Å and in none of the Mn2–Mn2 pairs at 3.50 Å. That leaves out the Ni atoms with smaller moments. An element's sites are numbered as they come in the structure. The real crystal's pattern can be another.", "Spin–orbit coupling is added to the collinear state by second variation. In r²SCAN the spin moments within atomic spheres are Mn1 −3.59, Mn2 3.51, Ni1 0.87, Ni2 0.49, Ni3 0.46 μB. The magnetic atoms are taken to be those of Mn1, Mn2 and Ni1.", "The easiest direction is b. Spins along c cost 0.0217 meV per magnetic atom more, and along a, the hardest, 0.0530. The barrier between the first two is K = 0.151 MJ/m³, to within about 0.016 from the k-points and how they are summed.", "In meV per magnetic atom, the energy along c less that along b is made of +0.0347 from spin–orbit coupling in second variation with smearing, +0.0032 from removing the smearing and −0.0162 from the dipolar fields between the atoms (without a sample's shape). Half the change in each element's spin–orbit energy is Mn +0.0086, Ni +0.0259. That splits what two elements cause together equally between them, and would add up to the first part if second order were exact.", "Orbital moments are means over a site's atoms, projected on orthogonalised (Löwdin) atomic orbitals, in second variation, and positive where parallel to the atom's spin.", "The dipolar part is summed over the spin density of the run without spin–orbit coupling. It leaves out each atom's field on itself, taking an atom to be all the points that lie nearest to it. With touching spheres as the atoms, it would be −0.0160 meV per magnetic atom, in place of −0.0162.", "In its projected form, r²SCAN sees the spin density only along the direction that is being tested, so a tilt of the spins away from that direction has no exchange field.", "The finest k-mesh has 3,456 points. The directions' energies are summed on it by tetrahedra, which have no smearing but converge more slowly with the k-mesh. The density, the spin and orbital moments and the elements' shares have a Gaussian smearing of 0.1 eV. The PAW data and the cutoff, of 528 eV, are the defaults of the DFT code."]}, "run_times": {"this_property": ["r²SCAN single point (8 atoms, 432 k-points, spin-polarised): 38 s on 4 vCPUs (Intel Xeon).", "NumPy and SciPy, dipolar sum over the spin density: 5 s on 4 vCPUs (Intel Xeon).", "r²SCAN single point with force-theorem magnetic anisotropy, continued from the converged state (8 atoms, 432 k-points, 3,456-point k-mesh for the non-self-consistent bands, spin-polarised): 6.8 min on 4 vCPUs (Intel Xeon).", "Together these used 30 vCPU-minutes."]}}